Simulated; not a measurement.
{"formula": "Rb3CePu2Se6", "space_group": "C2/m", "property": "magnetic ground state among collinear orders", "method": {"name": "r²SCAN+rVV10", "program": "dft", "known_error": "On compounds of Ce, Yb and the actinides in our tests, it told rightly whether a magnet has a net moment or is an antiferromagnet in 29 of 41, and gave moments to 30 of 43 that have no magnetic order."}, "notes": ["The moments are spins alone, and a site's is that within a sphere whose radius is about 0.4 of its atom's shortest bond.", "A label such as Se1 counts that element's sites, in the structure's order.", "The values with spin–orbit coupling rest on a further run, with no atom moved and the spins started along c. All the others leave it out. A small change in Ce's spin doesn't show that the coupling matters little.", "r²SCAN leaves the 4f electron of trivalent Ce at the Fermi level, which can make an insulator a metal. A partly filled 4f shell has several states in r²SCAN, and a calculation can end in one that is up to 0.1 eV per atom above the lowest.", "A partly filled 5f shell has several states in r²SCAN, and a calculation can end in one that is up to 0.1 eV per atom above the lowest, with another gap and another ranking of the magnetic orders.", "The moments on plutonium are the spins alone, without the orbital moment, which opposes the spin and is usually as large or larger. The real moments on plutonium, and their order, may be quite different, or they may vanish. With five 5f electrons plutonium's real moment is about 1 μB at most, and with six it is zero, so a larger spin here doesn't mean a larger real moment.", "r²SCAN puts the filled 5f levels of plutonium too high and the empty ones too low, so the real gap may be much wider than r²SCAN's.", "The moment on Ce is the spin alone, without the orbital moment, which opposes the spin and is usually larger."], "caution": "Some of these results are doubtful; see the notes after them.", "structure": {"cell": {"a": 7.496, "b": 13.104, "c": 8.249, "beta": 107.81}, "sites": [["Rb", "2a", 0, 0, 0], ["Rb", "4g", 0, 0.3342, 0], ["Ce", "2d", 0, 0.5, 0.5], ["Pu", "4h", 0, 0.1668, 0.5], ["Se", "4i", 0.2286, 0, 0.7003], ["Se", "8j", 0.2354, 0.3316, 0.7006]], "relaxed_in": "r²SCAN+rVV10", "starting_structure": "a calculated one from the Alexandria database"}, "values": {"magnetic_order": "ferromagnetic", "kind_of_order_is_decided_in_this_method": false, "net_moment_μB_per_formula_unit": 11.0, "magnetisation_T": 0.33, "site_moments_μB": {"Ce": 1.03, "Pu": 4.83, "Se1": -0.05, "Se2": -0.05}, "with_spin_orbit": {"sizes_of_spin_moments_μB": {"Ce": 1.02, "Pu": 4.65}, "net_spin_moment_μB_per_formula_unit": 10.69}, "without_it_on_the_same_k_points": {"sizes_of_spin_moments_μB": {"Ce": 1.03, "Pu": 4.83}, "net_spin_moment_μB_per_formula_unit": 11.0}}, "ground_state": {"method": "r²SCAN+rVV10", "program": "dft", "energy_above_hull_meV_per_atom": 0}, "notes_on_the_results": {"notes": ["By their coarse meshes of k-points, the list's energies can be several meV off.", "The magnetic order is undecided, since the lowest states are too close to rank with confidence. One of them has opposed spins and no net moment, and the values are for another.", "This is the lowest state found from 15 collinear starts. The list's distances and energies, per Ce or Pu atom, are from rougher runs with fewer k-points, on the structure relaxed from parallel spins. With the full k-points, and relaxed only where that promised a gain, the best other state lies within 0.1 meV per Ce or Pu atom of it. In the rougher runs, an opposed order at +1.8 meV per Ce or Pu atom has a gap in r²SCAN+rVV10 that is 0.10 eV wider than parallel spins'. The list leaves out further states, from +3.6 up."]}}